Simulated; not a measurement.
{"formula": "V2Ru5Si", "space_group": "Pbam", "property": "electric field gradients and quadrupole couplings", "method": {"name": "r²SCAN", "program": "dft", "known_error": "In our tests on 74 crystals, 83 quadrupole couplings of various elements lay typically 10% from the measured ones, and within 25% four times in five, though small ones can be far off."}, "notes": ["The gradients are for atoms at rest. Vzz is the tensor's principal value of largest size. A coupling is the size of eQVzz/h, for the isotope's tabulated quadrupole moment Q (Stone, IAEA, INDC(NDS)-0833, 2021). A site's number counts its element's sites in the structure's order."], "caution": "Some of these results are doubtful; see the notes after them.", "structure": {"cell": {"a": 5.2, "b": 10.006, "c": 4.042}, "sites": [["V", "4g", 0.1498, 0.138, 0], ["Ru", "2b", 0, 0, 0.5], ["Ru", "4g", 0.1732, 0.3904, 0], ["Ru", "4h", 0.1238, 0.7339, 0.5], ["Si", "2d", 0, 0.5, 0.5]], "relaxed_in": "r²SCAN", "starting_structure": "a calculated one from the Alexandria database"}, "values": {"sites": {"V": {"Vzz_1e21_V_per_m2": -1.99, "asymmetry": 0.88, "Vzz_axis": "at 42° to its shortest bond (to Ru)", "isotope": "51V", "quadrupole_coupling_size_MHz": 2.5, "highest_NQR_line_MHz": 0.491}, "Ru1": {"Vzz_1e21_V_per_m2": 7.4, "asymmetry": 0.01, "isotope": "101Ru", "quadrupole_coupling_size_MHz": 82.3, "highest_NQR_line_MHz": 24.7}, "Ru2": {"Vzz_1e21_V_per_m2": -3.18, "asymmetry": 0.66, "isotope": "101Ru", "quadrupole_coupling_size_MHz": 35.4, "highest_NQR_line_MHz": 9.91}, "Ru3": {"Vzz_1e21_V_per_m2": 4.2, "asymmetry": 0.32, "isotope": "101Ru", "quadrupole_coupling_size_MHz": 46.7, "highest_NQR_line_MHz": 13.8}, "Si": {"Vzz_1e21_V_per_m2": 2.32, "asymmetry": 0.14}}}, "ground_state": {"method": "r²SCAN", "program": "dft", "energy_above_hull_meV_per_atom": 0, "magnetic_order": "none"}, "notes_on_the_results": {"notes": ["By Löwdin's projections, V's d orbitals hold 3.78 electrons, and dxy + dx²−y² − (dxz + dyz)/2 − dz² is −0.10, with z along the axis of Vzz. These counts move charge from anions to cations, so they compare only between sites with like neighbours, and to about 0.03 electron. A positive imbalance makes Vzz more positive, but uneven p orbitals, which aren't counted, often outweigh it.", "At Ru1, Ru2, Ru3 and Si, a coarser mesh of k-points may change the gradient by up to a quarter, or by 0.04 × 10²¹ V/m² where it is small.", "Where the asymmetry is near 1, Vzz's sign and axis say little."]}, "run_times": {"this_property": ["r²SCAN single point with electric field gradients, 2 runs (16 atoms): 16 s (448 k-points) and 28 s (864 k-points) on 16 vCPUs (AMD EPYC).", "r²SCAN single point (16 atoms, 448 k-points): 25 s on 16 vCPUs (AMD EPYC).", "Together these used 18 vCPU-minutes."]}}